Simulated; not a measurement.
{"formula": "BaPt(AsO4)2", "space_group": "C2/m", "property": "effective masses", "method": {"name": "r²SCAN without spin–orbit coupling or phonons, as the bare bands' conductivity masses, averaged over each edge's carriers at 300 K", "program": "The DFT code and BoltzTraP2 26.3.1", "known_error": "We have no test on the edges of a gap that may lie between d levels, whose masses depend strongly on the functional."}, "notes": ["A carrier's mass is the harmonic mean over directions.", "The distance to the next band is the least at one k-point, among the states within 0.1 eV of the edge.", "Spin–orbit coupling on its heavy atoms can change the masses markedly.", "Values are capped at 50 mₑ. A heavier mass is only rough, and the interpolation's noise can make it far too light.", "Coordinates of k are in the reciprocal axes of the conventional cell.", "The remaining notes are on the crystal's structure and ground state.", "In our tests on compounds of Rh, Ir, Pd, Pt or Au with oxygen or a halogen, the gap in r²SCAN was typically 30 to 50% narrower than HSE06's, which may itself be too wide."], "caution": "Some of these results are doubtful; see the notes after them.", "structure": {"cell": {"a": 8.154, "b": 5.436, "c": 7.888, "beta": 95.17}, "sites": [["Ba", "2a", 0, 0, 0], ["Pt", "2c", 0, 0, 0.5], ["As", "4i", 0.3732, 0, 0.6948], ["O", "4i", 0.2443, 0, 0.5148], ["O", "4i", 0.312, 0, 0.8899], ["O", "8j", 0.0001, 0.2466, 0.3108]], "relaxed_in": "r²SCAN", "starting_structure": "a calculated one, made by putting other elements into a structure from the Materials Project or the Crystallography Open Database and relaxing it with the learned potential PET-OMat"}, "values": {"electron_mass_mₑ": 1.8, "electron_masses_by_direction_mₑ": {"along b": 0.71, "at 3° from [10−1]": 3.5, "along [101]": "over 50"}, "electron_density_of_states_mass_mₑ": 5.8, "effective_density_of_conduction_states_at_300_K_per_cm3": 3.5e+20, "conduction_bottom_at": "zone-boundary point k = (0.5, 0.5, 0)", "distance_to_the_next_conduction_band_eV": 0.56, "hole_mass_mₑ": 2.4, "hole_masses_by_direction_mₑ": {"along b": 1.4, "along a": 1.9, "normal to the ab plane": "over 50"}, "hole_density_of_states_mass_mₑ": 4.3, "effective_density_of_valence_states_at_300_K_per_cm3": 2.2e+20, "valence_top_at": "zone-boundary point k = (1, 0, 0)", "distance_to_the_next_valence_band_eV": 0.84}, "ground_state": {"method": "r²SCAN", "program": "dft", "energy_above_hull_meV_per_atom": 21, "magnetic_order": "none"}, "notes_on_the_results": {"notes": ["Electrons, whose edge lies at the zone-boundary point k = (0.5, 0.5, 0): 0.71 mₑ along b, 3.49 at 3° from [10−1] and 74 along [101], with a harmonic mean of 1.76. Their density-of-states mass, with all bands and valleys, is 5.78 mₑ. At the edge's own wavevector, the next band lies 0.82 eV higher. Among the states within 0.1 eV of the edge, that vertical distance falls to about 0.56 eV.", "Holes, whose edge lies at the zone-boundary point k = (1, 0, 0): 1.41 mₑ along b, 1.88 along a and 1800 normal to the ab plane, with a harmonic mean of 2.42. Their density-of-states mass, with all bands and valleys, is 4.27 mₑ. At the edge's own wavevector, the next band lies 1.33 eV lower. Among the states within 0.1 eV of the edge, that vertical distance falls to about 0.84 eV.", "The gap of these bands, 1.96 eV, is well under HSE06's with spin–orbit coupling, 3.44, so their edges may be other states than the real ones, or have other shapes."]}, "run_times": {"this_property": ["r²SCAN single point with band energies, 2 runs (12 atoms, 63 k-points): 10 s (bands at 1 k-point) and 20 s (bands at 88 k-points) on 4 vCPUs (AMD EPYC).", "r²SCAN single point with band energies, 4 runs (12 atoms, 63 k-points): from 15 s to 21 s (both of those: bands at 320 k-points) on 16 vCPUs (AMD EPYC), summing to 71 s.", "BoltzTraP2, band interpolation and Boltzmann transport (12 atoms, 2 bands, 607 irreducible k-points): 6 s on 4 vCPUs (AMD EPYC).", "Together these used 21 vCPU-minutes."]}}